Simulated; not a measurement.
{"formula": "Ti2AlC", "space_group": "R-3m", "property": "phonon spectrum", "method": {"name": "harmonic phonons by finite displacements in r²SCAN", "program": "The DFT code for the forces and phonopy 4.13 for the interpolation, with our own scripts for the force constants and sums", "known_error": "In our tests on crystals that r²SCAN makes metals without moments, the entropy at 298 K was typically 2% from the measured one and at worst 13% too low (13 crystals), the highest optical frequency at Γ, without any longitudinal shift, typically 4% and at worst 14% (14), and the zone's boundary wasn't tested."}, "notes": ["The force constants are from frozen waves at 8 distinct wavevectors, on a superlattice that is at least 12 Å across.", "The electrons are smeared by 0.15 eV, which weakens any anomaly that comes from the Fermi surface.", "The sums over the modes are given whether or not the crystal survives to each temperature, and leave out anharmonicity, thermal expansion and the electrons' part.", "The k-points can move a metal's low modes far: in our tests a denser mesh raised one by half in one metal, and made a large imaginary one real in another.", "An instability that the Fermi surface causes between the calculated wavevectors could be missed, as could a weak one to a uniform strain.", "The Debye temperature is that of a Debye spectrum with the same mean frequency, and can lie far from the usual one, which rests on the sound waves.", "The dispersion's lines are in the reciprocal axes of the conventional cell, and run from Γ up to the wave that doubles the primitive cell. A point with * is interpolated, which is least sure for the lowest branches, and can make a real mode imaginary.", "Wavevectors q are in the reciprocal axes of the conventional cell."], "caution": "The crystal's structure or ground state is in some doubt; see the notes after the results.", "values": {"has_imaginary_modes": false, "highest_frequency_cm-1": 679, "optical_frequencies_at_gamma_cm-1": [182, 182, 260, 260, 313, 362, 604, 651, 651], "frequencies_at_zone_boundary_cm-1": {"q = (0, 0, 3/2)": [85, 85, 151, 153, 153, 254, 266, 266, 395, 610, 651, 651], "q = (0, 1/2, 1)": [155, 157, 235, 262, 270, 271, 315, 336, 360, 567, 652, 678], "q = (1/2, 0, 1/2)": [157, 159, 245, 264, 267, 284, 295, 323, 373, 564, 650, 678]}, "dispersion_cm-1": {"(ζ, 0, 0)": {"ζ = 0": [0, 0, 0, 182, 182, 260, 260, 313, 362, 604, 651, 651], "ζ = 3/8*": [159, 162, 222, 238, 270, 274, 288, 335, 366, 577, 651, 666], "ζ = 3/4": [106, 136, 204, 209, 240, 272, 289, 316, 360, 602, 647, 653], "ζ = 9/8*": [105, 119, 152, 157, 187, 265, 269, 287, 382, 609, 647, 652], "ζ = 3/2": [155, 157, 235, 262, 270, 271, 315, 336, 360, 567, 652, 678]}, "(ζ, ζ, 0)": {"ζ = 0": [0, 0, 0, 182, 182, 260, 260, 313, 362, 604, 651, 651], "ζ = 1/6*": [133, 168, 187, 216, 257, 273, 284, 338, 354, 594, 652, 653], "ζ = 1/4": [167, 171, 245, 252, 271, 274, 320, 341, 347, 571, 659, 672], "ζ = 1/3*": [179, 183, 252, 267, 269, 296, 314, 332, 356, 565, 672, 672], "ζ = 1/2": [155, 157, 235, 262, 270, 271, 315, 336, 360, 567, 652, 678]}, "(0, 0, ζ)": {"ζ = 0": [0, 0, 0, 182, 182, 260, 260, 313, 362, 604, 651, 651], "ζ = 3/8*": [28, 28, 51, 178, 178, 261, 261, 303, 369, 605, 651, 651], "ζ = 3/4*": [55, 55, 98, 169, 169, 263, 263, 284, 382, 607, 651, 651], "ζ = 9/8*": [76, 76, 135, 159, 159, 264, 266, 266, 391, 609, 651, 651], "ζ = 3/2": [85, 85, 151, 153, 153, 254, 266, 266, 395, 610, 651, 651]}}, "density_of_states": {"bin_width_cm-1": 40, "percent_of_modes": [0, 1, 2, 7, 11, 8, 19, 12, 11, 4, 0, 0, 0, 0, 6, 2, 17]}, "mean_frequency_cm-1": 346, "mean_frequency_by_element_cm-1": {"Ti": 281, "Al": 215, "C": 607}, "debye_temperature_of_the_mean_frequency_K": 664, "widest_gap_cm-1": 169, "branch_groups": [{"branches": 9, "range_cm-1": [0, 395], "kinetic_energy_percent": {"Ti": 64, "Al": 33}}, {"branches": 1, "range_cm-1": [564, 611], "kinetic_energy_percent": {"C": 92}}, {"branches": 2, "range_cm-1": [644, 679], "kinetic_energy_percent": {"C": 94}}], "zero_point_energy_meV_per_atom": 64.4, "vibrational_free_energy_meV_per_atom": {"50 K": 64, "100 K": 63, "200 K": 56, "298 K": 40, "600 K": -44, "1000 K": -211}, "vibrational_entropy_J_per_K_mol_atoms": {"50 K": 0.5, "100 K": 3.5, "200 K": 11.5, "298 K": 18.6, "600 K": 33.7, "1000 K": 45.9}, "isochoric_heat_capacity_J_per_K_mol_atoms": {"50 K": 1.7, "100 K": 7.6, "200 K": 15.6, "298 K": 19.5, "600 K": 23.3, "1000 K": 24.3}, "isochoric_specific_heat_at_298_K_J_per_g_K": 0.579, "mean_on_site_force_constant_N_per_m": {"Ti": 248, "Al": 81, "C": 269}, "rms_displacement_along_one_axis_at_298_K_Å": {"Ti": 0.057, "Al": 0.091, "C": 0.063}, "rms_displacement_along_one_axis_at_0_K_Å": {"Ti": 0.038, "Al": 0.057, "C": 0.051}, "rms_displacement_by_axis_at_298_K_Å": {"Ti": {"c": 0.059, "perpendicular to c": 0.057}, "Al": {"c": 0.067, "perpendicular to c": 0.101}, "C": {"c": 0.069, "perpendicular to c": 0.06}}}, "measured": ["Measured on Ti2AlC (211 MAX phase, P63/mmc): Debye temperature 741 K (from elastic constants).", "Measured on Ti2AlC (211 MAX phase, P63/mmc): Debye temperature 746 K (calorimetric).", "Measured on Ti2AlC (211 MAX phase, P63/mmc): Debye temperature 732 K (from elastic constants).", "Measured on Ti2AlC (P63/mmc): heat capacity 78 J/(mol K) (ceramic, 298 K).", "Measured on Ti2AlC (P63/mmc): heat capacity 78 J/(mol K), or 19.5 J/(K·mol of atoms) (ceramic, 298 K)."], "structure": {"cell": {"a": 3.056, "c": 20.656}, "sites": [["Ti", "6c", 0, 0, 0.2221], ["Al", "3a", 0, 0, 0], ["C", "3b", 0, 0, 0.5]], "relaxed_in": "r²SCAN", "starting_structure": "a calculated one from the Alexandria database"}, "ground_state": {"method": "r²SCAN", "program": "dft", "energy_above_hull_meV_per_atom": 47, "magnetic_order": "none"}, "notes_on_the_results": {"notes": ["The zone's boundary is listed only where a wave doubles the cell. The softest mode there has 89% of its kinetic energy on Ti and 11% on C, and moves the atoms mostly perpendicular to c.", "The remaining notes are on the crystal's structure and ground state.", "The crystal lies 47 meV per atom above another structure of this formula, one from the Materials Project in space group P6_3/mmc."]}, "run_times": {"this_property": ["r²SCAN single point (4 atoms, 3,136 k-points): 18 s on 4 vCPUs (Intel Xeon).", "r²SCAN single point, 33 runs: from 13 s (4 atoms, 3,136 k-points) to 3.1 min (16 atoms, 784 k-points) on 16 vCPUs, summing to 28 min.", "phonopy, phonon spectrum and thermal properties from given force constants (4 atoms): 1 s on 4 vCPUs (AMD EPYC).", "phonopy, phonon density of states from given force constants (4 atoms): 1 s on 4 vCPUs (AMD EPYC).", "phonopy, phonon dispersion from given force constants (4 atoms): 1 s on 4 vCPUs (AMD EPYC).", "Together these used 7.5 vCPU-hours."]}}